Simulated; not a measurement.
{"material": "amorphous SiO₂/largely crystalline HfO₂ with an oxide layer of 75% Be and 25% Sr", "family": "dipole layers between amorphous silica and largely crystalline hafnia", "design": {"dopant": "Be", "codopant": "Sr", "share": 25}, "added_cations_1e14_per_cm2": {"Be": 5.44, "Sr": 1.81}, "method": "Learned potentials made this structure. NEP89 quenched the two films, and PET-MAD relaxed them, and then, with every mass set to 25 u, melted the middle of the stack at 5000 K, held it at 3200 K for 4.5 ps, cooled it to 1400 K in 9 ps and then to 100 K, and relaxed it. r²SCAN at 500 eV (PAW, Γ point, dipole correction) then relaxed it for up to 12 steps, towards 0.12 eV/Å. Atoms tagged 0 stayed where the potentials put them, and those tagged 2 moved as one body. The undoped stacks' and crystalline oxides' values were calculated beforehand in the DFT code, with the same PAW files. A threshold shift is the vacuum step of a blank, which is the same stack with a layer of HfO₂, less this stack's.", "check_against_measurements": "This method missed its check: for six elements, differences between mean shifts were 0.32 V off, where 0.25 was allowed and predicting no change gives 0.44. That supports a large change's direction, and not its size. The other quantities are unchecked. No measured shift was compared for Be. Measured with Sr alone, in other stacks: the most negative of five caps of unknown dose (Kirsch et al., Applied Physics Letters, 2008), whose shifts were 0.25 to 0.6 V in size (Sivasubramani et al., VLSI Symposium 2007).", "limits": "There is no silicon channel, gate metal or fixed charge, and the layer was put at the interface by hand. The potentials have no explicit long-range electrostatics. PET-MAD's energies favour large dipoles more than r²SCAN's do, so it probably exaggerates differences between layers. The slab's free faces can set its gap. The melt's height is fixed by an assumed volume for each oxide, which the added thickness mostly repeats.", "note": "This is one small glass. Its step scatters from glass to glass by 0.6 to 1.2 V, depending on the layer, so only the mean of many is a prediction. A state's shares are as the DFT code divides it among the atoms, and another division would give other shares.", "zero_of_the_shifts": "The blank only adds HfO₂ to HfO₂, which should shift nothing, yet its vacuum step lies 0.26 ± 0.05 V from that of the stack with no layer, for an unknown cause. So the zero of these shifts is unsure by about that much, and those from the blank were mostly more negative than the measured ones.", "threshold_shift_of_all_cells_V": {"mean": -0.321, "standard_error": 0.072, "cells": 128, "mean_from_the_stack_with_no_layer": -0.056}, "r2SCAN": {"vacuum_step_hafnia_less_silica_eV": -1.725, "slab_gap_eV": 4.126, "highest_filled_state_shares": {"O": 0.94, "Si": 0.03, "Hf": 0.0, "Be": 0.02, "Sr": 0.0}, "lowest_empty_state_shares": {"O": 0.38, "Si": 0.0, "Hf": 0.62, "Be": 0.0, "Sr": 0.0}, "threshold_shift_V": 0.297, "largest_force_left_eV_per_angstrom": 0.097, "dopants": {"Be": {"effective_coordination_number": 2.9, "oxygen_bond_angstrom": 1.544, "share_of_its_oxygens_on_Si": 0.53, "share_of_its_oxygens_on_Hf": 0.6}, "Sr": {"effective_coordination_number": 6.16, "oxygen_bond_angstrom": 2.587, "share_of_its_oxygens_on_Si": 0.62, "share_of_its_oxygens_on_Hf": 0.62}}, "Si_O_Si_bridges": 38, "oxygens_on_one_Si": 20, "O_O_bonds": 0}, "structure_from_the_learned_potentials": {"cell_angstrom": [10.5, 10.5, 28.0], "elements": "O Si Si Si O O O Si O O O Si Si O Si O Si Si Si O Si O O Si O O O Si Si O O O O O Si O O Si O O Si O O O O Si O O Si O O O O Si O Si O O O Si Si O O Si O O O O O O O O O O O O O O O Hf O O O Hf O O O Hf O O Hf O Hf O O O O Hf O O O Hf O O Hf O O Hf Hf Hf O O O Hf O Hf O O O O O Hf Hf Hf Hf O O O Hf Hf O O Hf O O O Hf Hf Hf O Hf O O O Be Be O Be Be Sr O O O Sr O Be O Be O O", "tags": "0011110000011011100100011010011000111010011111001101010011111000110111101221211111121212122121112112222112212112212122121212211112221222112122211111111111111111", "positions_angstrom": [[3.377, 3.662, 5.906], [4.443, 4.417, 6.89], [7.058, 6.467, 9.103], [10.216, 0.691, 15.846], [3.563, 4.825, 12.655], [4.343, 3.906, 15.208], [4.053, 10.207, 8.354], [3.452, 9.07, 7.352], [10.32, 10.194, 5.719], [0.429, 7.787, 7.002], [9.6, 4.135, 7.217], [3.111, 6.385, 12.76], [4.836, 0.212, 9.698], [0.727, 4.237, 5.262], [3.655, 9.389, 15.168], [4.0, 1.59, 9.862], [0.335, 7.078, 11.294], [1.226, 7.245, 8.351], [0.24, 4.218, 8.336], [2.89, 1.975, 14.682], [5.361, 7.169, 6.834], [0.87, 9.965, 8.174], [9.397, 2.346, 5.228], [8.118, 8.021, 11.52], [0.864, 1.32, 9.936], [4.699, 8.564, 6.447], [7.463, 9.508, 11.378], [9.644, 3.925, 5.63], [10.428, 0.563, 8.849], [1.705, 6.898, 12.129], [9.061, 0.152, 9.632], [4.219, 6.012, 6.767], [7.773, 5.666, 7.862], [6.551, 6.678, 5.842], [1.305, 2.374, 11.069], [0.667, 3.259, 14.227], [9.836, 3.794, 9.562], [0.819, 9.331, 6.674], [0.601, 0.613, 14.494], [2.749, 7.837, 8.189], [1.814, 3.294, 6.108], [6.636, 3.883, 17.697], [4.822, 10.004, 11.175], [2.901, 6.159, 14.429], [4.837, 8.204, 15.104], [1.471, 1.88, 13.962], [6.019, 4.172, 6.497], [0.948, 5.666, 8.447], [7.662, 0.358, 10.454], [6.431, 0.432, 9.377], [9.992, 1.498, 7.596], [10.495, 3.065, 11.766], [1.41, 1.772, 5.698], [3.967, 3.216, 9.848], [2.364, 9.515, 6.223], [7.235, 5.285, 6.352], [6.299, 5.531, 10.09], [2.422, 3.416, 10.46], [0.68, 7.696, 9.833], [9.528, 4.17, 11.096], [7.112, 0.448, 15.685], [4.112, 3.984, 8.414], [5.928, 7.349, 8.362], [10.37, 1.303, 6.014], [7.567, 1.504, 11.546], [1.927, 1.638, 12.388], [1.483, 3.366, 7.706], [8.078, 7.362, 10.025], [4.262, 7.45, 12.446], [10.075, 5.651, 11.332], [5.189, 3.455, 10.888], [8.346, 4.826, 5.236], [4.853, 9.294, 18.736], [3.44, 5.335, 20.954], [10.439, 0.084, 20.951], [10.428, 10.056, 16.954], [6.938, 7.863, 20.764], [5.281, 6.529, 19.101], [8.283, 4.597, 15.233], [0.133, 8.965, 18.577], [8.81, 9.364, 19.186], [1.546, 1.165, 19.068], [8.665, 1.649, 19.037], [10.44, 3.861, 22.34], [8.675, 0.747, 15.38], [8.688, 2.568, 22.711], [7.026, 10.498, 17.307], [1.689, 1.198, 21.234], [3.778, 10.428, 16.43], [5.188, 7.82, 22.719], [3.44, 3.86, 22.336], [3.52, 6.879, 16.908], [5.191, 1.197, 21.234], [8.664, 6.117, 19.139], [1.481, 4.932, 16.747], [6.562, 3.054, 13.579], [3.438, 2.609, 20.75], [6.85, 5.848, 18.116], [2.184, 8.694, 15.262], [1.693, 5.008, 22.77], [3.439, 0.082, 20.948], [8.689, 6.453, 21.251], [1.688, 2.567, 22.704], [7.304, 7.682, 17.407], [10.217, 4.255, 15.623], [8.69, 10.264, 22.768], [10.44, 5.337, 20.958], [3.527, 7.757, 18.69], [10.438, 9.117, 22.346], [0.018, 2.422, 18.604], [0.108, 7.327, 17.42], [5.189, 2.566, 22.706], [10.432, 2.613, 20.752], [3.396, 0.561, 18.244], [5.19, 5.007, 22.769], [0.109, 5.592, 18.596], [10.43, 7.864, 20.765], [8.686, 7.821, 22.726], [2.203, 9.29, 18.526], [6.938, 2.611, 20.751], [3.122, 2.614, 17.324], [8.689, 1.201, 21.236], [6.932, 9.019, 18.756], [5.191, 6.449, 21.247], [6.941, 3.86, 22.339], [5.156, 1.353, 19.058], [9.597, 4.124, 17.654], [6.015, 5.894, 16.09], [1.627, 6.897, 15.854], [3.439, 9.116, 22.343], [6.941, 5.336, 20.956], [1.69, 10.263, 22.764], [6.837, 1.998, 18.274], [5.188, 10.263, 22.765], [1.686, 7.821, 22.718], [8.691, 5.009, 22.772], [5.446, 8.967, 12.864], [6.417, 3.874, 15.381], [6.939, 9.115, 22.345], [1.332, 3.924, 18.96], [1.689, 6.45, 21.248], [6.94, 0.083, 20.951], [3.437, 7.861, 20.762], [1.785, 6.637, 19.203], [2.244, 3.851, 17.7], [4.781, 6.904, 15.94], [10.473, 6.16, 14.977], [6.442, 4.331, 10.874], [3.57, 4.731, 14.185], [8.135, 7.152, 14.987], [3.972, 10.09, 13.738], [0.078, 2.112, 16.572], [9.698, 8.051, 11.974], [4.498, 1.857, 12.748], [6.571, 10.093, 14.462], [7.459, 2.744, 12.381], [6.46, 1.935, 16.115], [3.475, 2.749, 15.833], [7.963, 4.011, 11.528], [7.162, 7.543, 12.753]]}, "structure_after_r2SCAN": {"cell_angstrom": [10.5, 10.5, 28.0], "elements": "O Si Si Si O O O Si O O O Si Si O Si O Si Si Si O Si O O Si O O O Si Si O O O O O Si O O Si O O Si O O O O Si O O Si O O O O Si O Si O O O Si Si O O Si O O O O O O O O O O O O O O O Hf O O O Hf O O O Hf O O Hf O Hf O O O O Hf O O O Hf O O Hf O O Hf Hf Hf O O O Hf O Hf O O O O O Hf Hf Hf Hf O O O Hf Hf O O Hf O O O Hf Hf Hf O Hf O O O Be Be O Be Be Sr O O O Sr O Be O Be O O", "tags": "0011110000011011100100011010011000111010011111001101010011111000110111101221211111121212122121112112222112212112212122121212211112221222112122211111111111111111", "positions_angstrom": [[3.377, 3.662, 5.906], [4.443, 4.417, 6.89], [7.094, 6.499, 9.093], [10.413, 0.614, 15.712], [3.637, 4.764, 12.533], [4.515, 3.896, 15.105], [4.053, 10.207, 8.354], [3.452, 9.07, 7.352], [10.32, 10.194, 5.719], [0.429, 7.787, 7.002], [9.6, 4.135, 7.217], [3.212, 6.329, 12.648], [4.88, 0.197, 9.656], [0.727, 4.237, 5.262], [3.848, 9.327, 15.072], [4.089, 1.594, 9.871], [0.401, 7.067, 11.285], [1.226, 7.245, 8.351], [0.24, 4.218, 8.336], [3.146, 1.878, 14.582], [5.361, 7.169, 6.834], [0.87, 9.965, 8.174], [9.397, 2.346, 5.228], [8.201, 8.002, 11.46], [0.87, 1.321, 9.928], [4.699, 8.564, 6.447], [7.49, 9.47, 11.348], [9.644, 3.925, 5.63], [10.428, 0.563, 8.849], [1.78, 6.866, 12.094], [9.085, 0.105, 9.628], [4.219, 6.012, 6.767], [7.773, 5.666, 7.862], [6.551, 6.678, 5.842], [1.376, 2.365, 11.039], [0.967, 3.228, 14.172], [9.865, 3.765, 9.566], [0.819, 9.331, 6.674], [0.831, 0.559, 14.388], [2.749, 7.837, 8.189], [1.814, 3.294, 6.108], [6.873, 3.835, 17.579], [4.883, 9.967, 11.108], [3.077, 6.122, 14.321], [5.02, 8.13, 14.955], [1.715, 1.825, 13.886], [6.019, 4.172, 6.497], [0.948, 5.666, 8.447], [7.674, 0.318, 10.403], [6.471, 0.385, 9.303], [9.992, 1.498, 7.596], [10.582, 3.061, 11.773], [1.41, 1.772, 5.698], [4.021, 3.22, 9.843], [2.364, 9.515, 6.223], [7.235, 5.285, 6.352], [6.401, 5.625, 10.183], [2.466, 3.411, 10.411], [0.701, 7.704, 9.831], [9.604, 4.154, 11.097], [7.316, 0.384, 15.555], [4.112, 3.984, 8.414], [5.928, 7.349, 8.362], [10.37, 1.303, 6.014], [7.541, 1.467, 11.485], [2.078, 1.606, 12.297], [1.483, 3.366, 7.706], [8.171, 7.413, 9.939], [4.362, 7.381, 12.296], [10.123, 5.644, 11.33], [5.279, 3.478, 10.828], [8.346, 4.826, 5.236], [5.121, 9.241, 18.623], [3.719, 5.282, 20.82], [10.718, 0.031, 20.817], [10.676, 10.007, 16.836], [7.218, 7.81, 20.63], [5.56, 6.471, 18.969], [8.495, 4.502, 15.102], [0.399, 8.954, 18.472], [9.069, 9.335, 19.08], [1.791, 1.09, 18.931], [8.936, 1.603, 18.915], [10.719, 3.808, 22.206], [8.889, 0.555, 15.197], [8.967, 2.515, 22.577], [7.269, 10.446, 17.182], [1.968, 1.145, 21.1], [4.048, 10.361, 16.326], [5.468, 7.767, 22.585], [3.719, 3.807, 22.202], [3.77, 6.807, 16.788], [5.47, 1.144, 21.1], [8.929, 6.069, 19.021], [1.718, 4.878, 16.645], [6.666, 3.026, 13.498], [3.717, 2.556, 20.616], [7.126, 5.789, 17.998], [2.378, 8.652, 15.223], [1.972, 4.955, 22.636], [3.718, 0.029, 20.814], [8.968, 6.4, 21.117], [1.968, 2.514, 22.57], [7.571, 7.626, 17.285], [10.432, 4.204, 15.521], [8.969, 10.211, 22.634], [10.719, 5.284, 20.824], [3.799, 7.691, 18.563], [10.717, 9.064, 22.212], [0.283, 2.366, 18.465], [0.381, 7.296, 17.354], [5.468, 2.513, 22.572], [10.711, 2.56, 20.619], [3.67, 0.488, 18.138], [5.469, 4.954, 22.635], [0.382, 5.544, 18.49], [10.709, 7.811, 20.631], [8.966, 7.768, 22.592], [2.48, 9.228, 18.414], [7.217, 2.558, 20.617], [3.351, 2.56, 17.204], [8.968, 1.148, 21.102], [7.202, 8.969, 18.621], [5.471, 6.396, 21.113], [7.22, 3.807, 22.205], [5.436, 1.304, 18.928], [9.839, 4.095, 17.548], [6.257, 5.861, 15.966], [1.837, 6.843, 15.771], [3.718, 9.063, 22.209], [7.22, 5.283, 20.822], [1.97, 10.21, 22.631], [7.112, 1.953, 18.153], [5.467, 10.21, 22.632], [1.966, 7.768, 22.584], [8.97, 4.956, 22.638], [5.55, 8.881, 12.752], [6.602, 3.841, 15.289], [7.219, 9.062, 22.211], [1.588, 3.861, 18.844], [1.969, 6.397, 21.114], [7.219, 0.03, 20.817], [3.716, 7.808, 20.628], [2.087, 6.559, 19.077], [2.506, 3.81, 17.59], [5.01, 6.842, 15.816], [10.67, 6.118, 14.906], [6.518, 4.36, 10.869], [3.718, 4.684, 14.065], [8.352, 7.078, 14.836], [4.091, 10.003, 13.623], [0.193, 2.055, 16.432], [9.764, 8.042, 11.972], [4.69, 1.746, 12.624], [6.682, 10.084, 14.345], [7.544, 2.713, 12.307], [6.755, 1.899, 15.997], [3.698, 2.704, 15.715], [8.039, 3.985, 11.505], [7.258, 7.469, 12.675]]}, "run_times": ["melt and quench of 2 cells with the learned potential PET-MAD, 64 runs (160 atoms): 2,404 to 5,234 s each on 4 vCPUs (AMD EPYC, Intel Xeon).", "r²SCAN relaxation, 128 runs (160 atoms): 104 to 851 s each on 16 vCPUs (AMD EPYC, Intel Xeon).", "HSE06 single point, 4 runs (160 atoms): 372 to 573 s each on 16 vCPUs (AMD EPYC, Intel Xeon)."]}